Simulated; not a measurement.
{"formula": "Ag3Sc3TiS8", "space_group": "R-3m", "property": "lattice thermal conductivity", "of": {"temperature_K": 300}, "method": {"name": "harmonic phonons by finite displacements in r²SCAN", "program": "Our DFT code for the forces and phonopy 4.13 for the interpolation, with our own scripts for the force constants and sums", "known_error": "In our tests of r²SCAN, 11 of 136 crystals with a measured structure had an imaginary mode, and in 7 crystals whose lowest mode was at 20i to 73i cm⁻¹, VASP's lay within 9 cm⁻¹ of it."}, "notes": ["The remaining notes are on the crystal's structure and ground state.", "r²SCAN puts Cu's and Ag's filled d levels too high, so such a compound's gap is typically 0.6 to 1.1 eV too narrow, and can close."], "caution": "Some of these results are doubtful; see the notes after them.", "values": {"conductivity_W_per_m_K": null}, "structure": {"cell": {"a": 7.387, "c": 19.266}, "sites": [["Ag", "9d", 0.5, 0, 0.5], ["Sc", "9e", 0.5, 0, 0], ["Ti", "3a", 0, 0, 0], ["S", "6c", 0, 0, 0.258], ["S", "18h", 0.1595, 0.8405, 0.0722]], "relaxed_in": "r²SCAN", "starting_structure": "a calculated one from the Alexandria database"}, "ground_state": {"method": "r²SCAN", "program": "our DFT code", "energy_above_hull_meV_per_atom": 42, "magnetic_order": "none"}, "notes_on_the_results": {"notes": ["No conductivity was calculated, since the Boltzmann equation needs every phonon to be real.", "There are imaginary modes at 2 of the 4 wavevectors that were calculated. The lowest calculated mode is 17i cm⁻¹ at Γ. It has 98% of its kinetic energy on Ag, and moves the atoms mostly perpendicular to c. Ag moves furthest. So the crystal would probably distort at 0 K, unless zero-point motion prevents it. Heat can make such a structure stable, which harmonic phonons can't show."]}, "run_times": {"this_property": ["Our DFT code, r²SCAN single point (15 atoms, 6×6×6 k-mesh): 25 s on 4 vCPUs (AMD EPYC).", "Our DFT code, r²SCAN single point, 49 runs: from 16 s (15 atoms, 6×6×6 k-mesh) to 85 s (30 atoms, 108 k-points) on 16 vCPUs (AMD EPYC), summing to 46 min.", "Our DFT code, r²SCAN DFPT permittivity and Born charges with their ground state (15 atoms, 108 k-points, further k-points of its own for the field's response): 52 s on 16 vCPUs (AMD EPYC).", "phonopy, phonon spectrum and thermal properties from given force constants (15 atoms): 8 s on 4 vCPUs (Intel Xeon).", "phonopy, phonon density of states from given force constants (15 atoms): 4 s on 4 vCPUs (Intel Xeon).", "Together these used 13 vCPU-hours."]}}